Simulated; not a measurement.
{"formula": "Hf2InAl", "space_group": "P4/mmm", "property": "electric field gradients and quadrupole couplings", "method": {"name": "r²SCAN", "program": "dft", "known_error": "In our tests on 74 crystals, 83 quadrupole couplings of various elements lay typically 10% from the measured ones, and within 25% four times in five, though small ones can be far off."}, "notes": ["The gradients are for atoms at rest. Vzz is the tensor's principal value of largest size. A coupling is the size of eQVzz/h, for the isotope's tabulated quadrupole moment Q (Stone, IAEA, INDC(NDS)-0833, 2021).", "Spin–orbit coupling is left out, which can move the gradients at and beside Hf and In. In our tests it moved some heavy elements' by next to nothing, and Bi's in Bi₂Se₃ by over half."], "caution": "Some of these results are doubtful; see the notes after them.", "structure": {"cell": {"a": 4.299, "c": 4.331}, "sites": [["Hf", "2e", 0, 0.5, 0.5], ["In", "1a", 0, 0, 0], ["Al", "1c", 0.5, 0.5, 0]], "relaxed_in": "r²SCAN", "starting_structure": "a calculated one from the Alexandria database"}, "values": {"sites": {"Hf": {"Vzz_1e21_V_per_m2": 13.5, "asymmetry": 0.18, "isotope": "177Hf", "quadrupole_coupling_size_MHz": 1100, "highest_NQR_line_MHz": 235}, "In": {"Vzz_1e21_V_per_m2": -13.2, "asymmetry": 0.0, "isotope": "115In", "quadrupole_coupling_size_MHz": 246, "highest_NQR_line_MHz": 40.9}, "Al": {"Vzz_1e21_V_per_m2": -2.84, "asymmetry": 0.0, "Vzz_axis": "along c", "isotope": "27Al", "quadrupole_coupling_size_MHz": 10.1, "highest_NQR_line_MHz": 3.02}}}, "ground_state": {"method": "r²SCAN", "program": "dft", "energy_above_hull_meV_per_atom": 67, "magnetic_order": "none"}, "notes_on_the_results": {"notes": ["By Löwdin's projections, Al's p orbital along the axis of Vzz holds 0.93 electrons, and the two across it 0.70 each on average. These counts move charge from anions to cations, so they compare only between sites with like neighbours, and to about 0.03 electron. In our tests such counts followed large changes of a gradient, but not always those of about 10%.", "At Hf and In, a coarser mesh of k-points may change the gradient by up to a quarter, or by 0.04 × 10²¹ V/m² where it is small."]}, "run_times": {"this_property": ["r²SCAN single point with electric field gradients (4 atoms, 12,168 k-points): 19 s on 16 vCPUs (Intel Xeon).", "r²SCAN single point with electric field gradients (4 atoms, 4,950 k-points): 35 s on 4 vCPUs (Intel Xeon).", "r²SCAN single point (4 atoms, 2,560 k-points): 30 s on 4 vCPUs (Intel Xeon).", "Together these used 9.4 vCPU-minutes."]}}